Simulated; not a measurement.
{"material": "amorphous Si₉₂Zr₈ oxide", "family": "silicate glasses and oxynitrides", "design": {"base": "Si", "second": "Zr", "second_percent": 8, "third": null, "third_percent": 0, "fourth": null, "fourth_percent": 0, "nitrogen": 0}, "nominal_atomic_percent": {"O": 66.67, "Si": 30.67, "Zr": 2.67}, "method": "One cell of this glass, which learned potentials quenched from the melt and DFT then relaxed. One cell's values scatter about the glass's. Springs kept the hot anions from pairing. So fast a quench leaves more disorder than a real glass has, and the composition may really crystallise or unmix. VASP then calculated the cells in r²SCAN+rVV10 at one k-point, without spin. A cell counts as relaxed if no force is over 0.15 eV/Å. A learned potential proposes how the ions follow a strain or a field, and directions in which it slides are pinned. That can leave one cell's modulus a fifth too high. The moduli are Voigt's averages, an upper bound. Neighbours are counted within 1.32 times the cation's usual distance to its three nearest anions, and their means are over the cations. The mean bond length averages each kind of bond's median. The formation energy is from the elements' crystals and molecules, whose runs had their own cutoff and k-meshes, with no correction. The electrons' responses are plain r²SCAN's. The spectrum is of independent electrons on a finer mesh, with the empty bands raised by HSE06's shift. Tauc's line is fitted where α is 30,000 to 100,000 per cm, and no gap is given where it ends well below the cells' lowest transitions. The index is at 633 nm, from ε∞ in a finite field, with that spectrum's dispersion.", "check_against_measurements": {"summary": "Against measurements on dense films and bulk glasses of oxides and oxynitrides, this method's mean error, and its root-mean-square error in a change, were: density 1% low and 5% (45 cases); Young's modulus 18% low and 21% (29 cases); index 1% high and 3% (34 cases); dielectric constant κ 3% low and 37% (76 cases); Tauc gap 13% low and 23% (31 cases, and 1 with no value). Over amorphous materials of all sorts, they were 1% high and 2% for 50 bond lengths, and 1% high and 13% for 53 coordination numbers. No formation energy or thermal conductivity was compared.", "properties": {"density": {"bar": "met", "least_change_taken_as_resolved": "12%"}, "Young's modulus": {"bar": "missed, with an error in a change of 21% (23% among films), against a bar of 11% and 64% for predicting no change", "least_change_taken_as_resolved": "26%"}, "refractive index": {"bar": "missed, with an error in a change of 4.1% among films, against a bar of 3.5% and 19% for predicting no change", "least_change_taken_as_resolved": "7%"}, "dielectric constant κ": {"bar": "missed, with an error in a change of 37% (45% among films), against a bar of 15% and 90% for predicting no change", "least_change_taken_as_resolved": "57%"}, "Tauc gap": {"bar": "missed, with an error in a change of 23%, against a bar of 9% and 39% for predicting no change", "least_change_taken_as_resolved": "26%"}, "mean bond length": {"bar": "missed, with an error in a change of 2.7% among films, against a bar of 2% and 22% for predicting no change", "least_change_taken_as_resolved": "4%"}, "mean coordination number": {"bar": "missed, with an error in a change of 13% (15% among films), against a bar of 10% and 69% for predicting no change", "least_change_taken_as_resolved": "17%"}}}, "atoms_in_the_cell": {"O": 68, "Si": 31, "Zr": 3}, "density_g_per_cm3": 2.395, "youngs_modulus_gpa": 56.427, "mean_coordination": 4.029, "mean_bond_length_angstrom": 1.652, "formation_energy_ev_per_atom": -3.0, "static_dielectric_constant": 4.223, "refractive_index": 1.505, "tauc_gap_ev": 6.868, "bulk_modulus_gpa": 38.465, "shear_modulus_gpa": 22.472, "electronic_dielectric_constant": 2.236, "hse06_gap_between_levels_at_gamma_ev": 7.015, "failures": [], "structure_from_the_learned_potential": {"cubic_cell_side_angstrom": 11.566, "positions_angstrom": {"O": [[2.715, 5.513, 7.199], [4.691, 3.907, 6.508], [7.629, 3.39, 7.138], [9.849, 7.561, 9.091], [6.41, 2.662, 4.981], [11.22, 0.187, 5.148], [9.428, 8.566, 6.185], [6.43, 4.923, 9.293], [9.927, 10.093, 2.907], [10.307, 1.29, 2.907], [0.473, 10.841, 2.182], [8.718, 6.087, 5.435], [8.926, 1.864, 5.528], [9.406, 3.711, 3.454], [7.817, 8.135, 4.082], [5.361, 5.048, 4.31], [6.121, 8.637, 8.852], [11.546, 8.244, 1.754], [4.511, 7.508, 7.031], [9.877, 0.079, 0.652], [8.351, 10.084, 8.858], [3.961, 4.021, 9.009], [6.989, 7.766, 6.534], [5.333, 1.43, 1.475], [10.306, 0.918, 7.559], [8.936, 4.048, 9.285], [6.426, 2.582, 9.281], [0.568, 8.975, 4.233], [5.974, 11.237, 8.956], [1.958, 9.891, 10.006], [7.49, 1.094, 0.105], [10.178, 6.641, 0.033], [7.747, 1.722, 2.636], [1.92, 4.277, 3.419], [5.512, 10.009, 6.705], [9.517, 6.824, 2.558], [3.892, 2.788, 4.233], [1.546, 1.726, 3.437], [7.038, 6.12, 2.545], [2.166, 7.832, 5.997], [2.16, 0.197, 8.209], [1.974, 6.857, 3.465], [2.567, 7.677, 8.723], [6.841, 9.871, 11.069], [0.153, 0.315, 9.765], [6.932, 0.733, 6.737], [11.494, 2.48, 5.521], [10.385, 4.417, 7.123], [11.31, 2.856, 9.032], [2.86, 7.939, 11.511], [2.15, 0.777, 5.699], [6.87, 10.888, 1.943], [9.377, 1.396, 9.977], [11.21, 5.371, 9.509], [4.396, 0.868, 7.111], [4.442, 6.269, 2.129], [4.877, 3.44, 11.26], [0.139, 9.907, 8.082], [9.438, 2.659, 0.882], [2.503, 2.752, 7.322], [5.692, 3.934, 2.047], [11.54, 5.581, 4.579], [0.568, 7.694, 10.349], [0.221, 5.656, 1.924], [5.168, 9.004, 1.381], [3.228, 2.864, 1.672], [7.738, 8.427, 1.461], [3.14, 8.974, 3.574]], "Si": [[2.962, 7.135, 7.253], [2.812, 1.163, 7.116], [10.716, 1.369, 9.087], [9.207, 2.453, 2.508], [2.054, 8.271, 10.16], [1.117, 10.816, 8.993], [7.414, 2.134, 6.124], [10.5, 11.451, 2.132], [10.826, 6.808, 10.123], [6.853, 9.961, 9.478], [0.995, 5.564, 3.348], [0.892, 1.262, 4.832], [5.765, 8.482, 7.273], [6.842, 0.884, 1.579], [4.777, 2.917, 1.2], [10.745, 6.836, 1.52], [5.347, 3.744, 9.77], [8.259, 7.632, 5.557], [5.678, 11.488, 7.386], [9.074, 1.337, 11.543], [5.633, 5.388, 2.743], [11.442, 9.438, 2.848], [5.087, 3.604, 4.98], [2.659, 2.885, 3.179], [2.004, 8.213, 4.425], [10.377, 1.325, 5.997], [3.426, 4.083, 7.495], [10.462, 4.206, 8.699], [6.645, 9.544, 1.064], [7.463, 3.754, 8.718], [8.011, 7.397, 2.663]], "Zr": [[9.863, 9.164, 7.991], [3.592, 7.995, 1.813], [9.973, 4.62, 5.192]]}}, "structure_relaxed_by_dft": {"cubic_cell_side_angstrom": 11.568, "positions_angstrom": {"O": [[2.712, 5.511, 7.202], [4.688, 3.902, 6.511], [7.642, 3.377, 7.143], [9.824, 7.571, 9.109], [6.418, 2.672, 4.982], [11.225, 0.187, 5.135], [9.438, 8.55, 6.192], [6.426, 4.921, 9.276], [9.935, 10.087, 2.904], [10.31, 1.284, 2.899], [0.482, 10.84, 2.174], [8.706, 6.078, 5.432], [8.93, 1.864, 5.521], [9.42, 3.712, 3.449], [7.817, 8.144, 4.088], [5.36, 5.055, 4.314], [6.128, 8.646, 8.86], [11.565, 8.236, 1.751], [4.514, 7.507, 7.047], [9.878, 0.067, 0.643], [8.352, 10.108, 8.865], [3.957, 4.002, 9.007], [6.992, 7.771, 6.542], [5.33, 1.439, 1.478], [10.318, 0.929, 7.553], [8.937, 4.047, 9.294], [6.428, 2.574, 9.283], [0.569, 8.973, 4.232], [5.965, 11.245, 8.959], [1.969, 9.896, 10.008], [7.487, 1.089, 0.107], [10.187, 6.628, 0.042], [7.746, 1.728, 2.637], [1.933, 4.281, 3.44], [5.511, 10.01, 6.711], [9.527, 6.837, 2.57], [3.9, 2.786, 4.228], [1.542, 1.731, 3.422], [7.044, 6.128, 2.556], [2.175, 7.832, 6.003], [2.153, 0.193, 8.192], [1.972, 6.859, 3.476], [2.56, 7.67, 8.73], [6.841, 9.885, 11.077], [0.156, 0.318, 9.767], [6.938, 0.726, 6.733], [11.5, 2.488, 5.516], [10.375, 4.403, 7.125], [11.312, 2.859, 9.042], [2.855, 7.927, 11.511], [2.155, 0.778, 5.683], [6.862, 10.892, 1.953], [9.374, 1.39, 9.97], [11.214, 5.388, 9.495], [4.397, 0.873, 7.108], [4.44, 6.277, 2.137], [4.892, 3.459, 11.262], [0.136, 9.905, 8.093], [9.441, 2.652, 0.874], [2.493, 2.75, 7.311], [5.699, 3.944, 2.048], [11.546, 5.584, 4.6], [0.552, 7.716, 10.346], [0.222, 5.645, 1.94], [5.167, 9.0, 1.381], [3.23, 2.886, 1.668], [7.742, 8.435, 1.465], [3.143, 8.98, 3.58]], "Si": [[2.964, 7.131, 7.261], [2.812, 1.162, 7.104], [10.718, 1.37, 9.087], [9.212, 2.451, 2.501], [2.046, 8.273, 10.161], [1.122, 10.821, 8.998], [7.417, 2.129, 6.12], [10.504, 11.445, 2.124], [10.82, 6.816, 10.128], [6.851, 9.976, 9.486], [0.999, 5.56, 3.364], [0.895, 1.268, 4.821], [5.767, 8.484, 7.282], [6.838, 0.887, 1.583], [4.781, 2.93, 1.198], [10.754, 6.83, 1.53], [5.347, 3.742, 9.765], [8.258, 7.628, 5.561], [5.678, 11.494, 7.385], [9.072, 1.328, 11.538], [5.637, 5.397, 2.748], [11.454, 9.436, 2.842], [5.089, 3.607, 4.981], [2.664, 2.888, 3.177], [2.007, 8.216, 4.434], [10.382, 1.326, 5.987], [3.418, 4.078, 7.493], [10.463, 4.208, 8.706], [6.646, 9.549, 1.069], [7.466, 3.748, 8.719], [8.017, 7.405, 2.668]], "Zr": [[9.859, 9.171, 7.999], [3.585, 8.0, 1.816], [9.972, 4.615, 5.194]]}}, "run_times": ["melt and quench on the learned potential PET-MAD-S 1.6 (with VASP's single points, to correct its pressure), 4 runs (99 to 102 atoms): 6,710 to 9,111 s each on 4 vCPUs (AMD EPYC).", "r²SCAN+rVV10 relaxation in VASP, 6 runs (99 to 102 atoms): 283 to 610 s each on 16 vCPUs (AMD EPYC, Intel Xeon).", "r²SCAN response to a field in VASP, 4 runs (99 to 102 atoms): 1,082 to 1,801 s each on 16 vCPUs (AMD EPYC, Intel Xeon).", "r²SCAN response to a field in VASP (again, by damped steps, as the Born charges had missed their sum rule), 2 runs (99 to 102 atoms): 1,993 to 2,353 s each on 16 vCPUs (AMD EPYC).", "r²SCAN+rVV10 force constants in VASP, 4 runs (99 to 102 atoms): 412 to 802 s each on 16 vCPUs (AMD EPYC, Intel Xeon).", "r²SCAN+rVV10 elastic constants in VASP, 6 runs (99 to 102 atoms): 747 to 1,479 s each on 16 vCPUs (AMD EPYC, Intel Xeon).", "HSE06 levels in VASP, 4 runs (99 to 102 atoms): 142 to 215 s each on 16 vCPUs (AMD EPYC, Intel Xeon).", "r²SCAN optical spectrum in VASP, 4 runs (99 to 102 atoms): 450 to 671 s each on 16 vCPUs (AMD EPYC, Intel Xeon).", "melt and quench on the learned potential PET-MAD-S 1.6, 2 runs (99 atoms): 4,479 to 6,339 s each on 4 vCPUs (AMD EPYC)."]}